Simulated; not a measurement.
{"formula": "Fe2Rh5Pt", "space_group": "I4/mmm", "property": "relaxed structure and formation energy", "method": {"name": "r²SCAN", "program": "dft", "known_error": "On magnetic metals in our tests, it missed measured formation enthalpies by 0.08 eV per atom and volumes by 2% on average. Its competing phases and elements may have used any of our builds. Put on one zero, their energies agreed within 0.13 meV per atom in nine of ten, but about one magnetic run in fifty ended in another state."}, "notes": ["A learned potential took the relaxation's first steps, and DFT finished it. No distortion of lower symmetry was looked for, except any that an order of spins or orbitals brings, so the crystal may be unstable against one.", "The values with spin–orbit coupling rest on a further run, with no atom moved and the spins started along c. All the others leave it out.", "The hull is built from a list of measured and predicted phases of these elements, in the same method. Most of those were relaxed by a learned potential and then loosely by DFT, which in a few left the potential's cell as it was.", "In our tests the cohesive energies of 22 transition metals missed by 0.4 eV per atom on average, and a compound carries its elements' errors in proportion.", "The states at the Fermi level are averaged over about 0.1 eV.", "A label such as Rh1 counts that element's sites, in the structure's order.", "The formation energy is relative to ferromagnetic bcc Fe, fcc Rh and fcc Pt.", "Our list of phases has no other structure of this formula, so none was compared.", "r²SCAN puts the magnetic metals Cr, Fe and Co too low in energy beside many of their compounds, so one that has been made can seem unstable, most of all where that element is among its competing phases. In our tests, the formation energies of CoSb, Co₂P, Zr₂Co, HfCo₂, FeGe, FeSi and Cr₃Si lay about 0.1 to 0.2 eV per atom above measured ones, but those of Pt's alloys with Cr or Fe (CrPt₃, FePt, FePt₃ and Fe₃Pt) lay about as far below.", "r²SCAN can give a metal moments that are too large, or that the real one lacks, and can choose the wrong order."], "values": {"formation_energy_eV_per_atom": -0.154, "energy_above_hull_meV_per_atom": 12, "cohesive_energy_eV_per_atom": 5.43, "band_gap_eV": 0.0, "states_at_fermi_level_per_eV_per_atom": 0.69, "unenhanced_sommerfeld_coefficient_mJ_per_K2_per_mol_of_atoms": 1.63, "density_g_per_cm3": 12.45, "volume_Å3_per_atom": 13.69, "magnetic_order": "ferromagnetic", "kind_of_order_is_decided_in_this_method": true, "net_moment_μB_per_formula_unit": 8.34, "formation_energy_with_spin_orbit_eV_per_atom": -0.152, "band_gap_with_spin_orbit_eV": 0.0, "states_at_fermi_level_with_spin_orbit_per_eV_per_atom": 0.73, "dimensions_of_bonding": 3, "is_polar": false, "nearest_neighbours_Å": {"Fe–Rh": 2.68, "Rh–Pt": 2.68, "Rh–Rh": 2.68}, "neighbours": {"Fe": "10 Rh (8 at 2.68 and 2 at 2.69 Å) and 2 Pt at 2.69 Å [cuboctahedron]", "Rh1": "8 Rh at 2.68 Å and 4 Fe at 2.69 Å [cuboctahedron]", "Rh2": "6 Rh (2 at 2.68 and 4 at 2.69 Å), 4 Fe at 2.68 Å and 2 Pt at 2.68 Å [cuboctahedron]", "Pt": "8 Rh at 2.68 Å and 4 Fe at 2.69 Å [cuboctahedron]"}, "shortest_distances_of_other_pairs_Å": {"Fe–Fe": 3.79}, "lowest_mixture_of_other_formulas": [{"formula": "FeRh2Pt", "space_group": "P4/mmm", "share_of_atoms": 0.5, "formation_energy_eV_per_atom": -0.21, "structure_is_from": "OQMD"}, {"formula": "FeRh7", "space_group": "Fm-3m", "share_of_atoms": 0.333, "formation_energy_eV_per_atom": -0.065, "structure_is_from": "Alexandria"}, {"formula": "FeRh", "space_group": "Pm-3m", "share_of_atoms": 0.167, "formation_energy_eV_per_atom": -0.235, "structure_is_from": "the Materials Project"}], "energy_above_that_mixture_meV_per_atom": 12}, "structure": {"cell": {"a": 5.374, "c": 7.584}, "sites": [["Fe", "4c", 0, 0.5, 0], ["Rh", "2a", 0, 0, 0], ["Rh", "8f", 0.25, 0.25, 0.25], ["Pt", "2b", 0, 0, 0.5]], "relaxed_in": "r²SCAN", "before_relaxation": {"source": "a calculated one from the Alexandria database", "space_group": "I4/mmm", "cell": {"a": 5.41, "c": 7.646}, "sites": [["Fe", "4c", 0, 0.5, 0], ["Rh", "2a", 0, 0, 0], ["Rh", "8f", 0.25, 0.25, 0.25], ["Pt", "2b", 0, 0, 0.5]]}}, "run_times": {"relaxation_and_ground_state": ["The learned potential PET-OMat, first guess at the structure, which DFT may not use (8 atoms): 7 s on 4 vCPUs (AMD EPYC).", "r²SCAN single point, 11 runs: from 7 s (8 atoms, 7×7×7 k-mesh, light settings) to 31 s (8 atoms, 1,024 k-points, spin-polarised) on 4 vCPUs (AMD EPYC), summing to 2.9 min.", "r²SCAN single point, 5 runs (spin-polarised): from 15 s (16 atoms, 192 k-points, light settings) to 65 s (32 atoms, 256 k-points) on 16 vCPUs (AMD EPYC), summing to 2.4 min.", "r²SCAN relaxation, 4 runs (spin-polarised): from 9 s (8 atoms, 7×7×7 k-mesh, 4 steps) to 51 s (32 atoms, 100 k-points, 4 steps) on 16 vCPUs (AMD EPYC), summing to 1.8 min.", "r²SCAN single point with band energies (8 atoms, 1,024 k-points, bands at 163 k-points, spin-polarised): 18 s on 16 vCPUs (AMD EPYC).", "r²SCAN single point with density of states (8 atoms, 6×6×6 k-mesh, 12×12×12 k-mesh for the density of states, spin-polarised): 11 s on 16 vCPUs (AMD EPYC).", "r²SCAN+SOC single point with density of states (8 atoms, 6×6×6 k-mesh, 12×12×12 k-mesh for the density of states): 26 s on 16 vCPUs (AMD EPYC).", "Together these used 93 vCPU-minutes."]}}